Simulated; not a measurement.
{"formula": "SrAl2GeO6", "space_group": "C2/c", "property": "point defect", "of": {"defect": "O vacancy", "site": ["O", "8f", 0.1354, 0.2117, 0.698]}, "method": {"name": "DD-RSH-CAM supercell at one k-point, with the atoms held where r²SCAN left them after a search in PBEsol, and corrected for its size", "program": "VASP 6.6.1, with our DFT code for the band gap and the permittivities, and pydefect 0.10.1 for the correction", "known_error": "Seven anion vacancies' levels were 0.2 eV from measured ones on average."}, "notes": ["Only the nearest neighbours are listed, so longer bonds may be left out.", "In our tests on nine oxides of Zn, Cd or main-group metals, DD-RSH-CAM's gap was always wider than the measured one, by 0.7 eV on average. So this gap may be too wide, and levels may lie nearer one edge or both than is given.", "The remaining notes are on the crystal's structure and ground state.", "The gap in r²SCAN is typically 20 to 30% too narrow, by our tests."], "caution": "Some of these results are doubtful; see the notes after them.", "values": {"host_band_gap_eV": 8.13, "stable_charges": [2, 0], "further_charges_may_be_stable": true, "transition_levels": [{"charges": "+2/0", "above_valence_band_eV": 4.88, "below_conduction_band_eV": 3.25}]}, "structure": {"cell": {"a": 9.625, "b": 10.931, "c": 5.618, "beta": 110.07}, "sites": [["Sr", "4e", 0, 0.1542, 0.25], ["Al", "8f", 0.2362, 0.08, 0.8419], ["Ge", "4e", 0, 0.6947, 0.25], ["O", "8f", 0.0779, 0.3739, 0.0439], ["O", "8f", 0.1354, 0.2117, 0.698], ["O", "8f", 0.179, 0.0229, 0.0849]], "relaxed_in": "r²SCAN", "starting_structure": "a calculated one from the Alexandria database"}, "ground_state": {"method": "r²SCAN", "program": "our DFT code", "energy_above_hull_meV_per_atom": 60, "magnetic_order": "none"}, "notes_on_the_results": {"notes": ["Charges from +2 to 0 were calculated, in a supercell of 80 atoms whose images lie 10.2 Å apart. There, at one mean-value k-point, away from Γ, VASP relaxed ten defect structures with PBEsol, and then, with r²SCAN, the best at each charge that the defect held. A relaxation stops, often at its first step in the second functional, once it is predicted to gain under 4 meV more in the first or 8 meV in the second, and that gain is counted. One that runs out of steps may have up to 50 meV left. The size correction (after Kumagai and Oba) uses a static permittivity of 6.3 to 8.3 by axis. Of three sites it is on the one that is lowest at a charge of +2, by 1.71 and 2.51 eV in PBEsol. Its other charges were started only there, and on another site its levels may differ.", "VASP then ran DD-RSH-CAM on three of the defect's structures and on the perfect cell, with the atoms held. Those are the states that were stable in r²SCAN or might become so, and the hybrid hasn't tested any other charge. The valence-band top is the perfect cell's highest level, moved by r²SCAN's step from its k-point to the true top, and the gap of 8.1 eV is DD-RSH-CAM's by our DFT code. DD-RSH-CAM's share of exact exchange falls from 100% at short range to 37% at long range, which is the inverse of the crystal's electronic permittivity, and is half way between at 0.4 Å.", "As the Fermi level rises through the gap, the defect's charge goes from +2 to 0. (+2/0) lies 4.88 eV above the valence-band top and 3.25 eV below the conduction-band bottom. It takes more than one electron at once (negative U), and there the charge +1 lies 1.15 eV higher. No negative state was found to be stable in the gap.", "Counting from the valence-band top, the study from r²SCAN's energies, in HSE06's gap of 5.6 eV, has (+2/0) at 2.96 eV. That puts (+2/0) 2.65 eV below HSE06's conduction-band bottom.", "At a charge of +2, one Al atom nearby moves 1.3 Å away from the site, and then has 4 O at 1.74 to 1.96 Å. At a charge of 0, its nearest Ge (at first 1.76 Å away) moves about 0.4 Å inwards, and its nearest Al (at first 1.77 Å away) moves about 0.15 Å inwards.", "At a charge of 0, DD-RSH-CAM leaves a force of 1.3 eV/Å, net of any in the perfect cell, on an atom, so that state might gain up to some tenths of an eV by relaxing.", "No run was made at a negative charge, since the search stops where PBEsol shows no level of the defect's own for more electrons, so such a state isn't ruled out."]}, "run_times": {"this_property": ["Our DFT code, r²SCAN DFPT permittivity and Born charges with their ground state (20 atoms, 36 k-points, further k-points of its own for the field's response): 18 s on 16 vCPUs (AMD EPYC).", "Our DFT code, RPA@r²SCAN dielectric matrix at one q-point with its ground state (20 atoms, 2 k-points, 1,158 empty bands, 150 eV screening cutoff): 34 s on 16 vCPUs (Intel Xeon).", "Our DFT code, DD-RSH-CAM single point (20 atoms, 24 k-points): 64 s on 16 vCPUs (Intel Xeon).", "Our DFT code, r²SCAN single point (20 atoms, 36 k-points): 25 s on 4 vCPUs (Intel Xeon).", "Our DFT code, HSE06 single point (20 atoms, 24 k-points): 62 s on 16 vCPUs (Intel Xeon).", "Our DFT code, r²SCAN single point with band energies (20 atoms, 75 k-points, bands at 4 k-points): 32 s on 4 vCPUs (Intel Xeon).", "Our DFT code, r²SCAN DFPT Γ-point phonons, permittivity and Born charges with their ground state (20 atoms, 36 k-points, further k-points of its own for the field's response): 82 s on 16 vCPUs (Intel Xeon).", "pydefect, finite-size charge corrections, 10 runs: 2 to 3 s each on 4 vCPUs (AMD EPYC), summing to 22 s.", "Its runs, timed or not, include those on the perfect crystal, and the semilocal search for the defect's structures."]}}